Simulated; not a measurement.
{"fragment": "O3", "formula": "O3", "covered_by": "PhEt*, 3 in the cell, or 1.8 a nm²", "abbreviations": {"PhEt": "ethylbenzene, C8H10"}, "face": "Ru(10-15)", "about": "Part of a network of reactions for the thermal atomic layer deposition of Ru on itself. The slab was cut from the crystal at rev-vdW-DF2's lattice (a = 2.711, c = 4.276 Å), and is 7.2 Å thick, with its lowest 50% of atoms held. It has narrow (0001) terraces, between steps of both close-packed sorts. In rev-vdW-DF2's tests of this slab with Cl, CO and an adatom, a finer k-mesh than the energies' moved an energy of adsorption by up to 0.01 eV (0.6%), a wider cell (where the site was the same) by 0.01 eV (0.6%), and more held layers by 0.13 eV (7.0%), where the percentages are of those energies' mean size.", "method": "Plane-wave PAW DFT in our DFT code. rev-vdW-DF2 made the structures and vibrations, from starts that learned potentials proposed, and r²SCAN+rVV10, optB88-vdW and RPBE are single points on those structures. optB88-vdW is close kin to rev-vdW-DF2, so their agreement shows little. RPBE has no dispersion, so it binds large fragments too weakly, to the slab and to each other. A star marks what is adsorbed. Energies are electronic, with no zero-point energy unless they say so. PET-MAD ran with D3 dispersion. The slab is Ru100, with its lowest 50 atoms held, in a cell of 1.69 nm² by 25 Å, with a dipole correction. Its k-mesh is 2×2 shifted for structures and 2×2 shifted for energies, which are extrapolated from a Gaussian smearing of 0.2 eV. Each energy had a search for lower electronic states. rev-vdW-DF2's also tested for a magnet, and the other methods have spin only where it found one. In a bond or a structure the slab's atoms are marked (s) and the layer's (l), and z is from the slab's highest atom under the layer alone. Atoms count as bonded within 1.22 times the sum of their covalent radii plus 0.1 Å, and hollows of different stacking aren't told apart. Wavenumbers are with the slab held still, so by the reduced mass the stretch of a bond to one of its atoms is too low, by up to about half where that atom is much the lighter. The layer is held still too, so the stretch of a heavy atom's bond to one of its light atoms can be several times too low. The layer's copies are spectators, and whatever the equation names is added to them. Every structure has that same count, which stay whole on the slab but are arranged anew, and its energy is taken against the layer alone, as its own search arranged it, which needn't be the lowest way. What is added can squeeze the spectators into the rest of a small cell, which can cost more than on a wide face at this coverage. Only a metal atom that is added, bare or in a complex, may bond to spectators, and not if one of its ligands is their like. Any other bond to one counts as another species, and so as another step. Whether such a layer would form, or last at a process's temperature, isn't tested here.", "the_layer_alone_in_rev-vdW-DF2": {"copies_by_their_bonds": {"C to 1 Ru (×6)": 2, "C to 1 Ru (×5)": 1}}, "known_errors": ["Against 9 binding energies of H, O and small molecules on Ru, Rh and Ir, derived from measurements, the mean absolute error was 0.33 eV (29% of the mean size) in rev-vdW-DF2, 0.49 (43%) in r²SCAN+rVV10, 0.33 (29%) in optB88-vdW and 0.29 (25%) in RPBE. In rev-vdW-DF2, all of them were too strong. RPBE's error is mostly that of NH₃ and two alkanes, which it binds too weakly or not at all. In rev-vdW-DF2, 7 differences between them of over 0.2 eV (0.61 on average) were 25% off, and 100% had the right sign. So rev-vdW-DF2 missed our pass mark (0.2 eV and 25%, with differences under 50% off and 85% right in sign). Trends between faces are barely tested. No measured case had a halogen, a precursor or a large ligand, or was on Mo or a compound.", "That check is of clean faces. Among spectators only two values were checked, water's binding among O on Ru and CO's barrier to burning among O on Rh (with 0.44 of a layer, against the measured 0.5), and the mean absolute error was 0.18 eV (20% of the mean size) in rev-vdW-DF2, 0.33 (37%) in r²SCAN+rVV10, 0.18 (21%) in optB88-vdW and 0.27 (30%) in RPBE. These are too few for a pass.", "A lower arrangement may exist. A fragment that is no step's reactant has seldom had such a start.", "Of 161 random states and tops on covered faces, a search twice as long from another seed found one lower by over 0.1 eV for 29 (18%), by 1.12 eV at most, and only a higher one for 25. It found one for 1 of the 2 that had none.", "In 14 random cases with no spin in the narrower cells, VASP's r²SCAN+rVV10 gave the saddles' heights over their two ends within 0.008 eV of this program's on average (1.0% of their mean size), and 0.04 eV at worst."], "search": "The learned potential PET-MAD relaxed 56 starts, and then 32 changes to the lowest. The starts brought the free molecule down onto the layer or into a hole in it, or took its poses from the clean face, so a lower form may lie behind a barrier. Some were set aside, as it broke up (42 starts). Another learned potential relaxed the lowest again. DFT relaxed 4 of the proposed structures.", "reaction": "O3(g) → O3*", "its_energy_eV": {"covered": {"rev-vdW-DF2": -1.09, "r²SCAN+rVV10": -1.3, "optB88-vdW": -1.24, "RPBE": -0.67, "range": "0.63 eV, 59% of their mean size (0.21 eV without RPBE)", "signs": "agree"}, "clean": {"rev-vdW-DF2": -4.0, "r²SCAN+rVV10": -4.37, "optB88-vdW": -4.08, "RPBE": -3.33}}, "entrance": "PET-MAD pressed the molecule through the layer onto the slab and lifted it off in several ways, and DFT relaxed only the highest point of the lowest one or two, with the height of its centre held and springs that keep its bonds from stretching far, which can raise it. A point whose layer then moved by over 0.8 Å is passed over, so the easiest way in may be lower. It lay 5.5 Å from the slab, and at -0.84 eV against the free molecule in rev-vdW-DF2. So no clear barrier over the gas was seen, but the potential may hide one further in. The layer moved by up to 0.5 Å in that relaxation, so a point further in may lie higher.", "in_rev-vdW-DF2": {"bonded": "it lies clear of the slab", "bonded_on_the_clean_face": "O to 1 Ru (×2)", "bonds_to_the_slab_Å": "none, and the nearest contact is 4.45 Å", "own_bonds_Å": {"O1–O2": 1.34, "O2–O3": 1.32}, "bader_charge_e": -0.59, "bader_charges_e": {"O1": -0.37, "O2": 0.1, "O3": -0.32}, "work_function_eV": {"the_layer_alone": 3.6, "with_it": 4.43}, "moment_of_the_cell_μB": 0.62, "wavenumbers_cm-1": "29 62 74 81 91 135 628 871 1005", "to_the_nearest_spectators_Å": ["O1–H(l) 2.20", "O3–H(l) 2.37", "O1–H(l) 2.50"], "structure_Å": "O1 0.00 0.00 3.64; O2 -0.27 -0.97 4.52; O3 0.24 -2.15 4.23; H(l) 1.67 0.86 2.49; H(l) -0.76 -4.23 3.68; H(l) 1.56 -1.25 2.14"}, "notes": ["Some of the clean face's values are from a cell of another width.", "O3* is bound differently on the clean face (O to 1 Ru (×2)), so the two faces' values are of unlike states."], "doubts": ["Some of these results are doubtful; see the notes after them."], "notes_on_the_results": {"doubts": ["O3* has no bond to the surface, but a Bader charge of -0.59 e in rev-vdW-DF2. The energy of such a transfer of charge depends on the cell's area, and these functionals tend to overstate it.", "In rev-vdW-DF2 3 of 4 starts of O3* didn't stay as they were. The lowest of those became 3 O*, 7.93 eV below the given state, which may be short-lived.", "On PET-MAD 42 of 56 starts of O3* broke up, so it may split where it reaches the slab, as most of those starts put it in a ready hole in the layer. Its state is only the lowest that stayed whole.", "In rev-vdW-DF2 1 of 2 starts of O3* on the clean face didn't stay as they were. The lowest of those became O2* + O*, 2.28 eV below the given state, which may be short-lived.", "On PET-MAD 47 of 48 starts of O3* on the clean face broke up, so it may split as it lands. Its state is only the lowest that stayed whole."]}, "run_times": ["a search for a fragment's layers with the learned potential PET-MAD (190 atoms): 4,506 s on 16 vCPUs (AMD EPYC).", "anneals by molecular dynamics, and relaxations with a learned potential, and not DFT (154 atoms): 36 s on one shared H100.", "relaxations with a learned potential, and not DFT, 2 runs (154 to 157 atoms): 2 to 4 s each on one shared H100.", "rev-vdW-DF2 relaxation of a slab in our DFT code, 9 runs (154 to 157 atoms): 622 to 3,726 s each on 16 vCPUs (AMD EPYC, Intel Xeon).", "rev-vdW-DF2 single point on a slab in our DFT code, with a search for lower electronic states, 7 runs (154 to 157 atoms): 62 to 5,170 s each on 16 vCPUs (AMD EPYC, Intel Xeon).", "a search for a fragment's poses with the learned potential PET-MAD (103 atoms): 1,063 s on 16 vCPUs (AMD EPYC).", "a search for a fragment's poses among spectators with the learned potential PET-MAD (157 atoms): 1,981 s on 16 vCPUs (Intel Xeon).", "r²SCAN+rVV10 single point on a slab in our DFT code, with a search for lower electronic states, 4 runs (154 to 157 atoms): 461 to 7,918 s each on 16 vCPUs (AMD EPYC, Intel Xeon).", "optB88-vdW single point on a slab in our DFT code, with a search for lower electronic states, 4 runs (154 to 157 atoms): 96 to 1,332 s each on 16 vCPUs (AMD EPYC, Intel Xeon).", "RPBE single point on a slab in our DFT code, with a search for lower electronic states, 4 runs (154 to 157 atoms): 71 to 1,262 s each on 16 vCPUs (AMD EPYC, Intel Xeon).", "rev-vdW-DF2 relaxation with a molecule's height held in our DFT code, with the learned potential PET-MAD choosing the steps, 2 runs (157 atoms): 327 to 1,107 s each on 16 vCPUs (AMD EPYC, Intel Xeon).", "rev-vdW-DF2 force constants of an adsorbate by finite differences in our DFT code (157 atoms): 3,448 s on 16 vCPUs (Intel Xeon)."]}